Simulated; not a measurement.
{"formula": "Cs5Se2I", "space_group": "I4/mcm", "property": "electric field gradients and quadrupole couplings", "method": {"name": "r²SCAN+rVV10", "program": "dft", "known_error": "In our tests on 74 crystals, 83 quadrupole couplings of various elements lay typically 10% from the measured ones, and within 25% four times in five, though small ones can be far off."}, "notes": ["The gradients are for atoms at rest. Vzz is the tensor's principal value of largest size. A coupling is the size of eQVzz/h, for the isotope's tabulated quadrupole moment Q (Stone, IAEA, INDC(NDS)-0833, 2021). A site's number counts its element's sites in the structure's order.", "Spin–orbit coupling is left out, which can move the gradients at and beside I. In our tests it moved some heavy elements' by next to nothing, and Bi's in Bi₂Se₃ by over half.", "The remaining notes are on the crystal's structure and ground state.", "The gap in r²SCAN+rVV10 is typically 20 to 30% too narrow, by our tests."], "values": {"sites": {"Cs1": {"Vzz_1e21_V_per_m2": 5.46, "asymmetry": 0.0, "isotope": "133Cs", "quadrupole_coupling_size_MHz": 0.453, "highest_NQR_line_MHz": 0.097}, "Cs2": {"Vzz_1e21_V_per_m2": 6.6, "asymmetry": 0.25, "isotope": "133Cs", "quadrupole_coupling_size_MHz": 0.548, "highest_NQR_line_MHz": 0.117}, "Se": {"Vzz_1e21_V_per_m2": 4.6, "asymmetry": 0.68}, "I": {"Vzz_1e21_V_per_m2": -6.16, "asymmetry": 0.0, "Vzz_axis": "along c (towards a neighbouring Cs)", "isotope": "127I", "quadrupole_coupling_size_MHz": 102, "highest_NQR_line_MHz": 30.7}}}, "structure": {"cell": {"a": 9.828, "c": 15.058}, "sites": [["Cs", "4c", 0, 0, 0], ["Cs", "16l", 0.1452, 0.6452, 0.1352], ["Se", "8h", 0.3428, 0.8428, 0], ["I", "4a", 0, 0, 0.25]], "relaxed_in": "r²SCAN+rVV10", "starting_structure": "a calculated one from the Open Quantum Materials Database"}, "ground_state": {"method": "r²SCAN+rVV10", "program": "dft", "energy_above_hull_meV_per_atom": 34, "magnetic_order": "none"}, "notes_on_the_results": {"notes": ["By Löwdin's projections, I's p orbital along the axis of Vzz holds 1.77 electrons, and the two across it 1.79 each on average. These counts move charge from anions to cations, so they compare only between sites with like neighbours, and to about 0.03 electron. In our tests an imbalance of under 0.2 electron followed the gradient poorly."]}, "run_times": {"this_property": ["r²SCAN+rVV10 single point with electric field gradients (16 atoms, 75 k-points): 97 s on 4 vCPUs (Intel Xeon).", "r²SCAN+rVV10 single point (16 atoms, 75 k-points): 79 s on 4 vCPUs (Intel Xeon).", "Together these used 12 vCPU-minutes."]}}